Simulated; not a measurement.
{"film": "hydrogenated amorphous silicon, with 10% H", "guest": "Mg", "charge": "0", "method": "Plane-wave PAW DFT in our DFT code, at Γ, in fixed periodic cells with one added atom of the guest. Many starts were proposed by a learned potential, and r²SCAN found every structure here, with a cutoff of 330 eV, coarse grids and a held total spin. Energies are single points at those structures, with a free spin and the program's search for lower electronic states, in r²SCAN, r²SCAN+rVV10 and PBEsol at 570 eV, and in HSE06 and DD-PBE0 at 510 eV. (The cutoffs are smooth, and the program's warnings quote their upper ends, 10% higher.) Another method may prefer another site, spin or path than r²SCAN's. DD-PBE0 is PBE0 with 1/ε∞ of exact exchange, here 0.09. A full shell with a wide gap was tested for a magnetic state only in r²SCAN. There is no spin–orbit coupling, and no thermal or zero-point term. A cell's highest filled and lowest empty Kohn–Sham levels are given where they lie at the guest, shifted for its images, which can put them outside the gap.", "cells": "The film is modelled by 6 periodic cells, with no surface, which were chosen from 20 for a low energy, a wide gap and few dangling bonds. First learned NEP potentials quenched them from the melt at a median rate of about 20 K/ps and a chosen density, with springs against gas molecules, and the learned PET-MAD-S 1.6 annealed those. r²SCAN, in an earlier build of our DFT code, then aged each by keeping whichever of over 100 local disturbances lowered it, and r²SCAN+rVV10 relaxed it to zero stress. This record uses 3 of them.", "check_against_measurements": "This has only loose comparisons, with trap-limited diffusion in amorphous silicon without hydrogen. r²SCAN's barriers of Cu⁺, Ag⁺ and Li⁺ are 9%, 27% and 41% under those, and neutral Au's is 29% over. In the method's main check, which it missed, singly charged ions' barriers in SiO₂ and As₂Se₃ were about a quarter too low.", "known_errors": "Cells' barriers scatter by a median 21% of their mean. A missed chain leaves a barrier too high, and a missed site too low. Searched twice as hard from another seed, 11 barriers under 2.8 eV moved by a mean of 7% (37% at worst). Higher ones are usually too high: 11 moved by a mean of 12% (39% at worst), mostly downwards. The RPA, at r²SCAN's structures, differed from 113 full shells' barriers by a mean of 4%, and VASP's r²SCAN from 14 barriers by 1%. In cells four times as large, 9 barriers at charge +1 moved by a mean of 1.4%, and 3 other saddles weren't found again. Real films have rarer and deeper traps, and other defects, than a few small cells do.", "film_alone": {"atoms_in_a_cell": {"H": 12, "Si": 108}, "density_g_per_cm3": 2.16, "r²SCAN_permittivity_at_Γ_as_a_median_of_three_cells": {"static": 11.52, "optical": 11.04}, "gap_at_Γ_eV": {"r²SCAN": 1.27, "r²SCAN+rVV10": 1.26, "PBEsol": 1.04, "HSE06": 1.65, "DD-PBE0": 1.51}}, "definitions": "A cell's barrier is the highest top on the lowest chain of hops found that takes the guest from its lowest site to a site at least 10 Å away, and counts from the lowest site. The search, in r²SCAN, pulled the guest from the low sites in many directions, ran elastic bands between some of them, converged the saddles that mattered, and relaxed to both sides of each. The other methods were run only at the first site and r²SCAN's one or two highest tops, so they can miss their own highest. It's that atom's own barrier, with no field and no other defect. The charge is the whole cell's, and the barrier has no correction for its images. The film's strain energy is that of its atoms as they stand, with the guest taken away, over the untouched film. Its lasting change compares the last site with the first, each emptied and relaxed. Two of the film's atoms count as bonded up to 0.33 Å over their covalent radii's sum, unless both are Si, Ge, B or P and they share two or more N, O or C neighbours. A bond is listed as broken or made only if their distance also changes by over 0.5 Å, and a metal's contacts with metals, Si or Ge aren't listed.", "this_charge's_mean_energy_over_the_stablest_at_mid-gap_eV": {"r²SCAN": 0.0, "HSE06": 0.0}, "methods_spread_percent_of_r²SCAN's": 17, "methods_agree_on_the_cells'_order": true, "rates": {"about": "log₁₀ of the rate a second of such a move, from each method's mean barrier, with an assumed prefactor of 10¹³ a second, no field, and the film and the charge unchanged. An error of 0.2 eV is 1.5 powers of ten at 400 °C.", "100 °C": {"r²SCAN": -15.2, "r²SCAN+rVV10": -15.2, "PBEsol": -11.0, "HSE06": -15.8, "DD-PBE0": -13.5, "r²SCAN's_slowest_and_fastest_cells": [-18.4, -11.3]}, "400 °C": {"r²SCAN": -2.6, "r²SCAN+rVV10": -2.6, "PBEsol": -0.3, "HSE06": -2.9, "DD-PBE0": -1.7, "r²SCAN's_slowest_and_fastest_cells": [-4.4, -0.5]}}, "by_cell": {"cell 1": {"search": "5 paths that a learned potential proposed, 122 pulls (14 of them drawing together atoms of the film that had lost a bond) and 13 bands met 66 sites and 3 converged saddles, in 12,305 force calls, of which the last 4,309 gained little or nothing.", "r²SCAN": {"lowest_site": {"film's_bonds_changed": {"broken": {"Si–Si": 2}, "made": {"Si–Si": 1}}, "neighbours_Å": "Si 2.62, Si 2.68, Si 2.68, Si 2.79, Si 3.02", "cell's_moment_μB": 0, "film's_strain_energy_eV": 1.18, "atoms_within_3.6_Å_of_the_guest_xyz": "Si 0.53 1.44 2.13; Si 0.01 -1.66 -2.09; Si -1.26 -1.78 1.55; Si -2.73 -0.10 0.58; Si -2.20 2.02 -0.48; Si -1.12 1.79 -2.54; Si 2.56 0.25 2.17"}, "highest_top": {"distance_from_the_lowest_site_Å": 4.5, "film's_bonds_changed_since_then": {"broken": {"Si–Si": 1}, "made": {"Si–Si": 2}}, "neighbours_Å": "Si 2.39, Si 2.46, Si 2.55, Si 2.64, Si 2.67, Si 2.80, Si 2.82, Si 2.93, Si 3.05", "cell's_moment_μB": 0, "film's_strain_energy_eV": 2.1, "atoms_within_3.6_Å_of_the_guest_xyz": "Si 1.56 -0.51 -1.73; Si -1.95 -0.08 1.49; Si -0.67 2.08 1.31; Si 0.34 -2.55 -0.60; Si -0.18 -1.99 1.77; Si -0.29 2.57 -1.09; Si -0.33 0.83 -2.67; Si 2.68 1.16 -0.07; Si 1.60 1.71 1.96; Si -3.30 0.14 -0.55"}, "hops": [{"top_eV": 1.1, "top_is": "the highest point of a pull or a band, as no saddle converged", "neighbours_at_the_top_Å": "Si 2.65, Si 2.76, Si 2.88, Si 2.89, Si 2.95, Si 3.10", "next_site_eV": 0.51, "neighbours_there_Å": "Si 2.62, Si 2.83, Si 2.84, Si 2.85, Si 3.07, Si 3.07", "guest_moves_Å": 1.0, "film's_largest_move_Å": 1.4}, {"top_eV": 0.87, "top_is": "the highest point of a pull or a band, as no saddle converged", "neighbours_at_the_top_Å": "Si 2.46, Si 2.51, Si 2.70, Si 2.83, Si 2.89", "next_site_eV": 0.41, "neighbours_there_Å": "Si 2.48, Si 2.68, Si 2.68, Si 2.70, Si 2.82, Si 2.86, Si 2.86, Si 2.88", "guest_moves_Å": 2.4, "film's_largest_move_Å": 0.2}, {"top_eV": 2.32, "top_is": "the highest point of a pull or a band, as no saddle converged", "neighbours_at_the_top_Å": "Si 2.39, Si 2.46, Si 2.55, Si 2.64, Si 2.67, Si 2.80, Si 2.82, Si 2.93, Si 3.05", "next_site_eV": 0.35, "neighbours_there_Å": "H 2.00, H 2.08, Si 2.62, Si 2.85", "guest_moves_Å": 5.0, "film's_largest_move_Å": 0.4}, {"top_eV": 0.9, "top_is": "the highest point of a pull or a band, as no saddle converged", "neighbours_at_the_top_Å": "H 1.91, H 1.98, Si 2.54", "next_site_eV": 0.68, "guest_moves_Å": 3.6, "film's_largest_move_Å": 0.2, "lesser_sites_passed": 1}, {"top_eV": 2.04, "neighbours_at_the_top_Å": "H 1.79, H 2.05, H 2.20, Si 2.90", "next_site_eV": 1.59, "neighbours_there_Å": "H 1.80, H 1.98, H 2.03, Si 2.55", "guest_moves_Å": 1.4, "film's_largest_move_Å": 2.2}, {"top_eV": 2.28, "neighbours_at_the_top_Å": "H 1.90, H 1.96, H 1.97", "next_site_eV": 1.72, "neighbours_there_Å": "H 2.22, H 2.30, Si 3.00, Si 3.11", "guest_moves_Å": 3.0, "film's_largest_move_Å": 2.1}], "film's_bonds_changed_at_the_end": {"broken": {"Si–Si": 1}, "made": {"Si–Si": 2}}, "lasting_change_in_the_film_eV": -1.04}}, "cell 2": {"search": "121 pulls and 14 bands met 72 sites and 1 converged saddles, in 9,143 force calls, of which the last 4,072 gained little or nothing.", "r²SCAN": {"lowest_site": {"film's_bonds_changed": {"broken": {"Si–Si": 1}}, "neighbours_Å": "Si 2.56, Si 2.68, Si 2.84, Si 2.85, Si 2.91, Si 2.94, Si 3.00", "cell's_moment_μB": 0, "film's_strain_energy_eV": 1.62}, "highest_top": {"distance_from_the_lowest_site_Å": 6.7, "film's_bonds_changed_since_then": {"made": {"Si–Si": 1}}, "neighbours_Å": "Si 2.48, Si 2.60, Si 2.60, Si 2.72, Si 2.76, Si 2.89, Si 3.00, Si 3.06", "cell's_moment_μB": 0, "film's_strain_energy_eV": 1.33, "atoms_within_3.6_Å_of_the_guest_xyz": "Si -0.60 -1.20 -2.09; Si 0.03 -0.09 2.60; Si -0.08 2.13 1.49; Si 0.07 -2.71 -0.13; Si -0.27 1.18 -2.48; Si -0.85 2.67 -0.70; Si -1.13 -2.08 1.85; Si -2.71 -1.11 -0.91; Si 2.06 -1.26 2.08; Si 2.41 -2.46 0.02"}, "hops": [{"top_eV": 1.34, "top_is": "the highest point of a pull or a band, as no saddle converged", "neighbours_at_the_top_Å": "Si 2.54, Si 2.63, Si 2.67, Si 2.71, Si 2.74, Si 2.83, Si 2.90, Si 2.96, Si 3.01", "next_site_eV": 0.44, "neighbours_there_Å": "Si 2.75, Si 2.79, Si 2.81, Si 2.87, Si 2.97, Si 2.99, Si 3.05, Si 3.06", "guest_moves_Å": 3.8, "film's_largest_move_Å": 1.3}, {"top_eV": 1.8, "top_is": "the highest point of a pull or a band, as no saddle converged", "neighbours_at_the_top_Å": "Si 2.48, Si 2.60, Si 2.60, Si 2.72, Si 2.76, Si 2.89, Si 3.00, Si 3.06", "next_site_eV": 0.61, "neighbours_there_Å": "Si 2.59, Si 2.68, Si 2.71, Si 2.88, Si 2.89, Si 2.90, Si 2.99, Si 3.00", "guest_moves_Å": 4.5, "film's_largest_move_Å": 0.3}, {"top_eV": 0.99, "top_is": "the highest point of a pull or a band, as no saddle converged", "neighbours_at_the_top_Å": "Si 2.53, Si 2.57, Si 2.61, Si 2.92, Si 2.96, Si 3.08", "next_site_eV": 0.77, "neighbours_there_Å": "Si 2.57, Si 2.69, Si 2.72, Si 2.81, Si 2.81, Si 2.93, Si 3.00", "guest_moves_Å": 0.2, "film's_largest_move_Å": 0.7}, {"top_eV": 1.13, "top_is": "the highest point of a pull or a band, as no saddle converged", "neighbours_at_the_top_Å": "Si 2.58, Si 2.59, Si 2.67, Si 2.78, Si 2.84, Si 2.89, Si 3.02", "next_site_eV": 0.28, "neighbours_there_Å": "Si 2.83, Si 2.87, Si 2.94", "guest_moves_Å": 4.4, "film's_largest_move_Å": 0.7}], "film's_bonds_changed_at_the_end": {"made": {"Si–Si": 1}}, "lasting_change_in_the_film_eV": 0.0}}, "cell 3": {"search": "4 paths that a learned potential proposed, 125 pulls (13 of them drawing together atoms of the film that had lost a bond) and 6 bands met 92 sites and 0 converged saddles, in 12,822 force calls, of which the last 4,454 gained little or nothing.", "r²SCAN": {"lowest_site": {"film's_bonds_changed": {"broken": {"Si–Si": 2}, "made": {"Si–Si": 1}}, "neighbours_Å": "Si 2.62, Si 2.66, Si 2.82", "cell's_moment_μB": 0, "film's_strain_energy_eV": 0.86, "atoms_within_3.6_Å_of_the_guest_xyz": "H -1.64 -0.82 1.45; Si -1.43 1.28 -1.78; Si 2.23 -0.58 -1.32; Si 0.70 0.87 2.59; Si -1.64 0.21 2.57; H -0.22 1.69 -2.60; Si 1.16 2.93 1.31"}, "highest_top": {"distance_from_the_lowest_site_Å": 5.2, "film's_bonds_changed_since_then": {"broken": {"Si–Si": 1}, "made": {"Si–Si": 1}}, "neighbours_Å": "Si 2.43, Si 2.48, Si 2.62, Si 2.67, Si 2.76, Si 2.85, Si 2.87, Si 3.02", "cell's_moment_μB": 0, "film's_strain_energy_eV": 1.49, "atoms_within_3.6_Å_of_the_guest_xyz": "Si -0.16 0.55 -2.36; Si 0.10 0.98 2.28; Si 1.45 -1.07 1.90; Si 0.66 -2.59 0.06; Si -0.23 -1.81 -2.07; Si -2.22 1.29 -1.23; Si -1.06 2.63 0.46; Si 2.05 1.45 -1.67; Si -3.29 -0.68 -0.45; Si 2.53 2.36 0.64; Si -1.98 -0.11 2.96"}, "hops": [{"top_eV": 1.87, "top_is": "the highest point of a pull or a band, as no saddle converged", "neighbours_at_the_top_Å": "Si 2.49, Si 2.59, Si 2.61, Si 2.79, Si 2.83, Si 2.85", "next_site_eV": 0.26, "neighbours_there_Å": "Si 2.53, Si 2.57, Si 2.83, Si 2.90", "guest_moves_Å": 0.9, "film's_largest_move_Å": 3.0, "lesser_sites_passed": 1}, {"top_eV": 1.55, "top_is": "the highest point of a pull or a band, as no saddle converged", "neighbours_at_the_top_Å": "Si 2.38, Si 2.46, Si 2.63, Si 2.68, Si 2.77, Si 2.84, Si 2.98", "next_site_eV": 1.11, "neighbours_there_Å": "Si 2.60, Si 2.68, Si 2.71, Si 2.75, Si 2.76, Si 2.78, Si 2.79, Si 2.98, Si 2.98", "guest_moves_Å": 4.1, "film's_largest_move_Å": 1.3}, {"top_is": "the highest point of a pull or a band, as no saddle converged", "neighbours_at_the_top_Å": "Si 2.43, Si 2.48, Si 2.62, Si 2.67, Si 2.76, Si 2.85, Si 2.87, Si 3.02", "next_site_eV": 1.74, "neighbours_there_Å": "Si 2.48, Si 2.52, Si 2.66, Si 2.69, Si 2.75, Si 2.81, Si 2.88", "guest_moves_Å": 2.4, "film's_largest_move_Å": 1.1}, {"top_eV": 2.03, "top_is": "the highest point of a pull or a band, as no saddle converged", "neighbours_at_the_top_Å": "Si 2.46, Si 2.46, Si 2.62, Si 2.74, Si 2.85, Si 2.91, Si 2.96, Si 2.98", "next_site_eV": 1.3, "neighbours_there_Å": "Si 2.67, Si 2.71, Si 2.73, Si 2.77, Si 2.77, Si 2.82, Si 2.85, Si 2.94", "guest_moves_Å": 3.2, "film's_largest_move_Å": 0.4}, {"top_eV": 2.01, "top_is": "the highest point of a pull or a band, as no saddle converged", "neighbours_at_the_top_Å": "Si 2.52, Si 2.53, Si 2.60, Si 2.60, Si 2.69, Si 2.81, Si 3.03", "next_site_eV": 1.47, "neighbours_there_Å": "Si 2.65, Si 2.66, Si 2.67, Si 2.72, Si 2.75, Si 2.76, Si 2.77, Si 2.79", "guest_moves_Å": 3.1, "film's_largest_move_Å": 0.1}, {"top_eV": 2.12, "top_is": "the highest point of a pull or a band, as no saddle converged", "neighbours_at_the_top_Å": "Si 2.49, Si 2.57, Si 2.60, Si 2.71, Si 2.73, Si 2.81, Si 2.91", "next_site_eV": 1.74, "neighbours_there_Å": "Si 2.65, Si 2.67, Si 2.69, Si 2.70, Si 2.81, Si 2.81, Si 2.82, Si 2.88, Si 3.03", "guest_moves_Å": 2.5, "film's_largest_move_Å": 0.1}], "film's_bonds_changed_at_the_end": {"broken": {"Si–Si": 1}, "made": {"Si–Si": 1}}, "lasting_change_in_the_film_eV": -1.2}}}, "doubts": ["Some of these results are doubtful; see the notes after them."], "notes_on_the_results": {"doubts": ["The highest top in cell 1 is the highest point of a pull or a band, as no saddle converged, so it's rough.", "At the highest top in cell 2, in r²SCAN, r²SCAN+rVV10, PBEsol and DD-PBE0, an electron lies in the film, away from the guest.", "At the highest top in cell 2, the program questions the state or energy in DD-PBE0 (gap_may_close).", "The highest top in cell 2 is the highest point of a pull or a band, as no saddle converged, so it's rough, and more often too high than too low.", "The highest top in cell 3 is the highest point of a pull or a band, as no saddle converged, so it's rough."]}, "run_times": ["further relaxations at one charge, in r²SCAN at the searches' cutoff, in our DFT code, 3 runs (121 atoms): 2,696 to 3,943 s each on 8 vCPUs (AMD EPYC, AMD EPYC 9755).", "a stretch of the search for hops, in r²SCAN at the searches' cutoff, in our DFT code, 11 runs (121 atoms): 846 to 8,065 s each on 16 vCPUs (AMD EPYC, Intel Xeon).", "searches for saddles and their ends with a learned potential, and not DFT, 4 runs (121 atoms): 328 to 430 s each on one shared H100.", "saddles from proposed paths, in r²SCAN at the searches' cutoff, in our DFT code, 2 runs (121 atoms): 8,155 to 13,320 s each on 8 vCPUs (AMD EPYC, Intel Xeon).", "bands that could complete a lower chain, in r²SCAN at the searches' cutoff, in our DFT code, 2 runs (121 atoms): 31 to 36 s each on one H100.", "single points in r²SCAN, with the search for lower states, in our DFT code, 11 runs (120 to 121 atoms): 212 to 1,516 s each on 8 vCPUs (AMD EPYC, Intel Xeon).", "single points in r²SCAN, then r²SCAN+rVV10, then PBEsol, with the search for lower states, in our DFT code, 8 runs (121 atoms): 209 to 527 s each on 8 vCPUs (AMD EPYC, Intel Xeon).", "single points in HSE06, then DD-PBE0, with the search for lower states, in our DFT code, 7 runs (121 atoms): 25 to 44 s each on one H100.", "relaxations of the film with the guest taken out, in r²SCAN at the searches' cutoff, in our DFT code, 3 runs (120 atoms): 1,756 to 6,394 s each on 4 vCPUs (Intel Xeon).", "single points in HSE06, then DD-PBE0, with the search for lower states, in our DFT code (121 atoms): 695 s on 16 vCPUs (Intel Xeon)."]}